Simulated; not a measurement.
{"formula": "HoTl3", "space_group": "Pm-3m", "property": "orbital make-up of the electronic states", "method": {"name": "r²SCAN, with Löwdin's projections of the states", "program": "our DFT code", "known_error": "In our tests on 61 crystals, our DFT code and VASP agreed within 0.05 eV on a centre and 1 point on a share nine times in ten, but another choice of orbitals often changes a share by 10 to 60% of itself, and typically moves a centre by 0.1 eV, or by 0.3 for an early metal's d and 0.7 for a metal's p."}, "notes": ["Our DFT code projects the states on free atoms' orbitals, made orthogonal by Löwdin's method, and our own script averages over energy, so counts and shares are approximate.", "A shell's centre is the mean energy of the middle 80% of its filled states, over all its element's atoms, and its marks are the means around their 10% and 90% points. Its count includes its share of the bonds, so a formally empty shell has one too.", "Energies are from the Fermi level, and states are counted down to −17 eV. A shell may have gaps between its marks, so its centre is a mean and needn't be a level. Weight in a distant band can pull a mark far out, and the centre too.", "Densities of states are of both spins, and are converged to about 5%, except beside narrow peaks and in dips. Those at the Fermi level are averaged over about 0.1 eV, so beside a steep edge they take in its tail.", "The rest of the states lies in shells that aren't named, such as most elements' outer s, or in no orbital, as between the atoms. Most metals' empty p shells aren't projected on, so their neighbours' counts and shares take in part of that weight.", "The d shell of Ho is wide enough to take in part of the neighbours' states, so its weight in the filled states and at the Fermi level can be too high.", "These states are calculated without spin–orbit coupling, which would split Tl 6p.", "The remaining notes are on the crystal's structure and ground state.", "Ho is calculated as trivalent, with its 4f electrons held in the core, so their moment and levels are left out. Its PAW file is pslibrary's, regenerated with an added f projector that was set by agreement with VASP.", "The ground state's values with spin–orbit coupling are our DFT code's without it, plus the changes that VASP finds in r²SCAN, since our DFT code can't add it with our PAW files that hold 4f electrons in the core."], "caution": "The crystal's structure or ground state is in some doubt; see the notes after the results.", "structure": {"cell": {"a": 4.709}, "sites": [["Ho", "1a", 0, 0, 0], ["Tl", "3c", 0, 0.5, 0.5]], "relaxed_in": "r²SCAN", "starting_structure": "a measured one from the Crystallography Open Database"}, "values": {"filled_shells": {"Ho 5d": {"electrons_per_atom": 2.1, "centre_eV": -2.19, "lower_mark_eV": -7.6, "upper_mark_eV": -0.2}, "Tl 6s": {"electrons_per_atom": 1.3, "centre_eV": -6.31, "lower_mark_eV": -9.3, "upper_mark_eV": -2.7}, "Tl 6p": {"electrons_per_atom": 1.8, "centre_eV": -2.96, "lower_mark_eV": -8.3, "upper_mark_eV": -0.5}}, "states_at_the_fermi_level_per_eV_per_atom": 0.47, "mean_states_per_eV_per_atom_in_ranges_from_the_fermi_level": {"−1.5 to 0 eV": 0.59, "−0.3 to 0 eV": 0.59, "0 to 0.3 eV": 0.32, "0 to 1.5 eV": 0.41}, "shares_at_the_fermi_level_percent": {"Tl 6p": 48, "Ho 5d": 37, "Tl 6s": 12, "the rest": 4}, "states_at_the_fermi_level_per_eV_per_atom_of_its_element": {"Ho 5d": 0.68, "Tl 6s": 0.072, "Tl 6p": 0.3}}, "ground_state": {"method": "r²SCAN", "program": "our DFT code", "energy_above_hull_meV_per_atom": 0, "magnetic_order_without_4f_moments": "none"}, "notes_on_the_results": {"notes": ["Within 1.5 eV of the Fermi level the density of states, per eV and atom and averaged over about 0.1 eV, is highest (0.70) at −1.00 eV. It stays above half of that from −2.18 to +0.13 eV. Within 1.5 eV of the Fermi level it is lowest (0.22) at +0.30 eV.", "The remaining notes are on the crystal's structure and ground state.", "Learned potentials relaxed some other structures of this formula and put them higher, and DFT didn't calculate them, so one may still be lower."]}, "run_times": {"this_property": ["Our DFT code, r²SCAN single point with density of states (4 atoms, 8×8×8 k-mesh, 14×14×14 k-mesh for the density of states): 11 s on 4 vCPUs (AMD EPYC)."]}}